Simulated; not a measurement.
{"series": "Interstitial H at the dislocations of InP", "what_changes": "the dislocation", "about": "These values are gathered from the members' own records, and the series may have further members that aren't given here. A pair of members is compared in the methods that have both. The methods disagree on it if two put it in opposite orders, each by more than any stated margin, and it's otherwise too close to tell if one is within that margin. Signs are counted likewise. A percentage is null where the mean size is within the margin. Agreement between methods doesn't show that they're right.", "quantities": [{"quantity": "the binding energy at the best place found, with the Fermi level at mid-gap unless a note says otherwise, in eV (positive for attraction)", "methods_and_checks": ["Plane-wave PAW DFT, on periodic arrays of dislocations 1 to 4 nm apart. r²SCAN relaxed the structures, and the other methods are single points. This kind of calculation missed its small check against measurements. In Si, r²SCAN binds neutral O 44% and neutral B 90% more strongly than measured, and neutral Au 53% more weakly, though measurements average over sites. A weaker check of sites, mostly against images of nitride alloys, passed with 9 of 10: in eight cases in GaN, AlN and diamond (four from one experiment) r²SCAN puts the solute on the observed side of the core, as its size alone would, and in GaN it picks the dislocation that gathers more Al, but not the one that gathers more Mg. Binding energies in other hosts, and the charge levels, are unchecked."], "members": [{"member": "30° Shockley partial (In core)", "note": "Its charge is +1 at the core and +1 in the perfect crystal. Its Fermi level is 65% of the way up the gap. Its record lists doubts.", "r²SCAN": 1.27, "HSE06": 1.23, "dielectric-dependent r²SCAN hybrid": 1.29}, {"member": "30° Shockley partial (P core)", "note": "Its charge is −1 at the core and +1 in the perfect crystal. Its record lists doubts.", "r²SCAN": 0.91, "HSE06": 0.68, "dielectric-dependent r²SCAN hybrid": 0.88}, {"member": "90° Shockley partial (In core; double period)", "note": "Its charge is +1 at the core and +1 in the perfect crystal. Its Fermi level is 64% of the way up the gap. Its record lists doubts.", "r²SCAN": 1.19, "HSE06": 1.19, "dielectric-dependent r²SCAN hybrid": 1.23}, {"member": "90° Shockley partial (P core; double period)", "note": "Its charge is −1 at the core and +1 in the perfect crystal. Its record lists doubts."}, {"member": "perfect 60° dislocation (In core)", "note": "Its charge is +1 at the core and +1 in the perfect crystal. Its record lists doubts.", "r²SCAN": 0.48, "HSE06": 0.55}, {"member": "perfect 60° dislocation (P core)", "note": "Its charge is +1 at the core and +1 in the perfect crystal. Its Fermi level is 63% of the way up the gap. Its record lists doubts.", "r²SCAN": 1.48, "HSE06": 1.51, "dielectric-dependent r²SCAN hybrid": 1.52}, {"member": "Lomer edge dislocation (In core)", "note": "Its charge is +1 at the core and +1 in the perfect crystal. Its record lists doubts.", "r²SCAN": 1.19, "HSE06": 1.19, "dielectric-dependent r²SCAN hybrid": 1.22}, {"member": "perfect screw dislocation (glide set)", "note": "Its charge is +1 at the core and +1 in the perfect crystal.", "r²SCAN": 1.03, "HSE06": 1.03, "dielectric-dependent r²SCAN hybrid": 1.06}]}]}